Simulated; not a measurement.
{"formula": "CsRh2F7", "space_group": "C2/c", "property": "refractive index and optical absorption", "method": {"name": "r²SCAN by independent particles, moved to HSE06's gap, without excitons, local fields, phonons or spin–orbit coupling", "program": "dft"}, "notes": ["If this gap lies between the filled and the empty d levels of Rh, excitations within that shell can absorb light far below it.", "The onsets share the error of HSE06's gap. In our tests on 13 compounds of Ru, Rh or Os without moments, to which it gave under 2.3 eV, HSE06's gap was always wider than the measured one, by 0.35 eV on average.", "The remaining notes are on the crystal's structure and ground state.", "In our tests on compounds of Rh, Ir, Pd, Pt or Au with oxygen or a halogen, the gap in r²SCAN was typically 30 to 50% narrower than HSE06's, which may itself be too wide."], "caution": "Some of these results are doubtful; see the notes after them.", "structure": {"cell": {"a": 11.643, "b": 10.316, "c": 5.504, "beta": 116.75}, "sites": [["Cs", "4e", 0, 0.1753, 0.25], ["Rh", "8f", 0.1826, 0.3819, 0.8886], ["F", "4e", 0, 0.694, 0.25], ["F", "8f", 0.1217, 0.4658, 0.5227], ["F", "8f", 0.1475, 0.0522, 0.9831], ["F", "8f", 0.2494, 0.2251, 0.7695]], "relaxed_in": "r²SCAN", "starting_structure": "a guess, made by putting other elements into another crystal's structure, and relaxing or resizing it with learned potentials"}, "values": {"refractive_index_at_long_wavelengths": 1.77, "electronic_permittivity": 3.14, "refractive_index_at_589_nm": 1.82, "refractive_index_at_589_nm_by_polarisation": {"at 44° from c": 1.81, "at 17° from a": 1.82, "along b": 1.83}, "birefringence_at_long_wavelengths": 0.024, "birefringence_at_589_nm": 0.024, "abbe_number": 19, "onset_of_direct_absorption_at_1_per_μm_eV": 3.25, "onset_above_band_gap_eV": 0.07, "onset_of_direct_absorption_at_10_per_μm_eV": 4.03, "direct_absorption_at_589_nm_per_μm": 0, "efficiency_of_an_ideal_solar_cell_0.5_μm_thick_by_direct_absorption_percent": 2.4}, "ground_state": {"method": "r²SCAN", "program": "dft", "energy_above_hull_meV_per_atom": 12, "magnetic_order": "none"}, "notes_on_the_results": {"notes": ["The shift to HSE06's gap, of 1.86 eV, is probably set by d or f levels. It would then be false for the other transitions, and this spectrum far from the real one.", "Every transition is moved up by 1.86 eV, which makes the least direct gap 3.18 eV, as in HSE06. That is also its band gap.", "The transition across r²SCAN's least direct gap, at Γ, is forbidden or nearly so: its Kane energy 2|p|²/m is under 0.01 eV. No transition at that point up to 3.0 eV higher has a mean Kane energy of 1 eV.", "Some polarisation reaches 1 per μm at 3.24 eV, and at 3.64 eV all of them do, a spread of 0.41 eV. The first polarisation lies along b and the last perpendicular to the bc plane, 90° apart.", "Up to 10 eV, the mean ε₂, smoothed by 0.1 eV, has peaks of 1.8 at 4.4 eV and 4.9 at 8.1 eV.", "Sunlight (AM1.5G) offers 1.1 mA/cm² above the band gap of 3.18 eV, of which a film 500 nm thick on a mirror, with no reflection at its front, absorbs 0.9. With only the radiative loss of a perfect absorber with that gap, a film's efficiency would be 2.4%. That is as uncertain as the absorption near the edge.", "The shift exceeds the gap that it corrects, so the strength of the absorption near the edge is uncertain."], "on_the_method": {"known_error": "In our test on pyrite, in which so large a shift was set by d levels, this method put the edge of absorption over 1 eV too high."}}, "run_times": {"this_property": ["HSE06 single point with band energies (20 atoms, 75 k-points, bands at 5 k-points): 33 s on 16 vCPUs (AMD EPYC).", "r²SCAN single point with independent-particle optics (20 atoms, 75 k-points, 175 bands, k·p interpolation between the k-points): 60 s on 4 vCPUs (AMD EPYC).", "r²SCAN single point with independent-particle optics (20 atoms, 75 k-points, 1 k-point for the optics, 47 empty bands): 22 s on 4 vCPUs (AMD EPYC).", "Together these used 14 vCPU-minutes."]}}